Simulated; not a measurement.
{"formula": "HgCrAsO6", "space_group": "P312", "property": "magnetic ground state among collinear orders", "method": {"name": "r²SCAN+U (U = 1 eV on Cr)", "program": "dft", "known_error": "On oxides and halides with a U in our tests, it told rightly whether a magnet has a net moment or is an antiferromagnet in 158 of 184, missed measured ordered moments by 0.3 μB on average, and gave an order to 10 of 11 that really have none. Its competing phases and elements may have used any of our builds. Put on one zero, their energies agreed within 0.13 meV per atom in nine of ten, but about one magnetic run in fifty ended in another state."}, "notes": ["The moments are spins alone, and a site's is that within a sphere whose radius is about 0.4 of its atom's shortest bond.", "The values with spin–orbit coupling rest on a further run, with no atom moved and the spins started along c. All the others leave it out.", "The polarisation is averaged over about 0.1 eV."], "caution": "Some of these results are doubtful; see the notes after them.", "values": {"magnetic_order": "ferromagnetic", "kind_of_order_is_decided_in_this_method": true, "net_moment_μB_per_formula_unit": 1.0, "magnetisation_T": 0.11, "site_moments_μB": {"Cr": 1.11, "O": -0.05}, "spin_polarisation_at_fermi_level_percent": 100, "whole_band_gap_of_the_insulating_spin_eV": 1.55, "with_spin_orbit": {"sizes_of_spin_moments_μB": {"Cr": 1.11}, "net_spin_moment_μB_per_formula_unit": 1.0}, "without_it_on_the_same_k_points": {"sizes_of_spin_moments_μB": {"Cr": 1.11}, "net_spin_moment_μB_per_formula_unit": 1.0}, "list_of_orders": [{"order": "parallel spins", "energy_meV_per_magnetic_atom": 0}, {"order": "spins opposed in all of the Cr–Cr pairs at 4.89 Å and none at 4.92 Å", "energy_meV_per_magnetic_atom": 2.8}, {"order": "spins opposed in none of the Cr–Cr pairs at 4.89 Å and 1/3 at 4.92 Å", "energy_meV_per_magnetic_atom": 4.1}, {"order": "spins opposed in half of the Cr–Cr pairs at 4.89 Å and 2/3 at 4.92 Å", "energy_meV_per_magnetic_atom": 6.2}]}, "structure": {"cell": {"a": 4.924, "c": 4.887}, "sites": [["Hg", "1a", 0, 0, 0], ["Cr", "1d", "1/3", "2/3", 0.5], ["As", "1f", "2/3", "1/3", 0.5], ["O", "6l", 0.3875, 0.0047, 0.7104]], "relaxed_in": "r²SCAN+U (U = 1 eV on Cr)", "starting_structure": "a calculated one from the Alexandria database"}, "ground_state": {"method": "r²SCAN+U", "program": "dft", "energy_above_hull_meV_per_atom": 95}, "notes_on_the_results": {"notes": ["By their coarse meshes of k-points, the list's energies can be several meV off.", "This is the lowest state found from 12 collinear starts. The list's distances and energies, per Cr, are from rougher runs with fewer k-points, on the structure relaxed from parallel spins. With the full k-points, and relaxed only where that promised a gain, the best other state lies 2.8 meV per Cr higher. The list leaves out further states, from +6.4 up.", "The electrons with a U may settle in several states, and this is the lowest that a search found in this cell.", "It is a half-metal, with its gap in the minority spin.", "The crystal comes out as a metal with its U, which suits insulators: a U favours moments, and an order of charges or orbitals that would open a gap can be missed."]}}